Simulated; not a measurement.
{"property": "adsorption energy", "adsorbate": "RuCpEt(CO)2", "adsorbate_name": "dicarbonyl(cyclopentadienyl)(ethyl)ruthenium", "adsorbate_formula": "C9H10O2Ru", "surface": "dried amorphous SiO₂, with strained, exposed Si and 1.4 free OH per nm²", "series": ["Adsorption of compounds of Ru on dried amorphous SiO₂, with strained, exposed Si and 1.4 free OH per nm², changing the ligands", "Adsorption of RuCpEt(CO)2 on amorphous SiO₂, changing how the surface is ended"], "definition": "The energy of the slab with one adsorbate, less those of the relaxed clean slab and the free adsorbate, so that a negative one means binding. It has no zero-point, thermal or spin–orbit term.", "method": "Plane-wave PAW DFT, with a dipole correction and Gaussian smearing of 0.01 eV, extrapolated to none. r²SCAN+rVV10 relaxed the slabs at a cutoff of 570 eV with the Γ point. rev-vdW-DF2, RPBE-D3, HSE06-D3 and ωB97M-V are self-consistent single points on those structures, at 510 eV (570 for ωB97M-V). D3 is the dftd3 library's, with zero damping for RPBE and Becke–Johnson damping for HSE06. The free adsorbate is in a box, at Γ, relaxed from a conformer that the learned potential OrbMol chose. The DFT code's cutoffs are the middle of a smooth edge, and its single points have its search for lower electronic states. The slab's runs have no spin, and that with the adsorbate was tested for a magnetic state.", "slab": "The slab was cut from a glass that the learned potential PET-MAD-S 1.6 quenched from the melt, and that r²SCAN+rVV10 relaxed to zero stress. Its lower part is held, and the cut bonds there are capped with H or OH. That potential chose which silanols to condense, and annealed the top, and r²SCAN+rVV10 then chose among several forms. Its cell has 58 O, 29 Si and 8 H, and one adsorbate on one side, which is 0.69 per nm².", "search": "The learned potential PET-MAD with D3 and another learned potential proposed poses from 240 starts and 48 further moves. DFT took a few steps in 14 trials, and went on to relax 4. The search was for the whole molecule, and didn't look for its reactions, whose products may lie much lower. A further search with PET-MAD, from 80 more starts, let the molecule's ligands slip on its metal, and DFT's trials include its best whole poses. Starts were put in contact, so a barrier may lie between the gas and a structure here.", "known_errors": "Against 14 measured energies of small molecules on hydroxylated silica, r²SCAN+rVV10 failed our check. It missed them by 0.51 eV on average (95% of their mean), mostly binding too strongly, and changes between like cases by 0.30 eV (326%). The other methods' errors in the energies were 83% in rev-vdW-DF2, 78% in RPBE-D3, 101% in HSE06-D3 and 93% in ωB97M-V. All but one of those cases set a powder against the best site of a small patch of glass, which has deep hollows and strained Si. They leave out additions across a Si–O bond, by a rule made after the first results. On quartz, the one crystal, r²SCAN+rVV10's error was 5%. None of those adsorbates had Ru. In 76 adsorptions of molecules on silicon and, less often, its oxide and nitride, mostly weak ones, the mean differences from our values corrected to CCSD(T) were 8% (0.05 eV) for r²SCAN+rVV10, 10% for rev-vdW-DF2, 12% for ωB97M-V, 15% for RPBE-D3 and 17% for HSE06-D3. In 70 random cases, two searches that were at least as thorough as this one differed by over 0.05 eV in five (by up to 1.2 eV, or about 50%), and in a sixth only one of them found a minimum with the molecule whole. So a lower structure is missed in a few per cent or more. In 25 cases, 1.3 to 2 times the area moved the energy by 0.02 eV on average (1%), and 0.19 at most. In 27 cases on nine crystalline faces, a slab half as thick again moved it by 0.01 eV on average (1%) and 0.08 at most, but on rutile TiO₂(110) the thickness moved it by up to 0.3 eV (12%). ", "notes": ["This is one patch of 1.5 nm² of one glass, whose sites differ from each other and from other patches'. It has strained small rings, and hollows about 5 Å deep. Its two silanols are a vicinal pair, with no hydrogen bond. One top Si is strongly flattened, and may be unusually reactive.", "The energies here count from a higher, metastable form."], "adsorption_energy_eV": {"r²SCAN+rVV10": -0.88, "rev-vdW-DF2": -0.78, "RPBE-D3": -0.85, "HSE06-D3": -0.96, "ωB97M-V": -0.89}, "agreement": "The 5 functionals agree on the sign. They span 0.18 eV, or 20% of r²SCAN+rVV10's value.", "log10_of_the_desorption_rate_per_s": {"about": "Only an estimate, which takes the binding energy for the barrier. Its prefactor of 1e16 per second is assumed, and could be off by two or three powers of ten. Each 0.1 eV of error in the energy is about another, and r²SCAN+rVV10 mostly binds too strongly, so the true rate is probably higher, and may lie outside the range. A reaction may come first.", "150 °C": {"r²SCAN+rVV10": 6, "range_over_the_functionals": [5, 7]}, "300 °C": {"r²SCAN+rVV10": 8, "range_over_the_functionals": [8, 9]}}, "in_r²SCAN+rVV10": {"geometry": {"about": "A bond here is a distance within 0.4 Å of the sum of two covalent radii, or 0.3 Å with H.", "binding": "No atom of it is within bonding distance of the surface. It accepts 1 hydrogen bond.", "hydrogen_bonds_ang": [{"surface O–H···O": 2.03}], "height_of_its_lowest_C_over_the_outermost_O_ang": -0.23, "its_most_changed_bonds_free_and_adsorbed_ang": {"Ru–C": [[2.29, 2.311], [2.291, 2.275], [2.154, 2.17], [2.298, 2.285]], "C–C": [[1.416, 1.427], [1.434, 1.427], [1.413, 1.417], [1.433, 1.43]]}, "largest_move_in_the_slab_but_for_H_ang": {"O": 0.21}, "shortest_distance_to_its_periodic_images_ang": 5.85}, "parts_of_the_energy_eV": {"straining_the_slab": 0.07, "straining_the_adsorbate": 0.05, "between_its_periodic_images_without_the_slab": -0.01, "joining_the_two_in_those_shapes": -0.99}, "rVV10's_term_within_the_whole_eV": -0.5, "bader_charges_e": {"net_on_the_adsorbate's_atoms": 0.05, "at_its_closest_bonds_before_and_after": {"surface H (which had bonds to 1 O)": [0.61, 0.63], "adsorbate O (which had bonds to 1 C)": [-1.2, -1.22]}}, "dipole_of_the_free_adsorbate_debye": 3.34, "shift_of_the_vacuum_level_on_adsorption_eV": -0.16, "other_relaxed_structures": [{"binding": "No atom of it is within bonding distance of the surface. It accepts 1 hydrogen bond.", "energy_from_the_same_zero_eV": -0.78}, {"binding": "No atom of it is within bonding distance of the surface, and it has no ordinary hydrogen bond.", "energy_from_the_same_zero_eV": -0.75}], "structure": {"about": "In Å, from the slab's nearest atom, with z along the outward normal.", "cell_ang": [[12.048, 0.0, 0.0], [-0.184, 12.041, 0.0], [0.0, 0.0, 31.0]], "adsorbate": ["Ru -3.40 -2.80 1.51", "C -3.33 -4.47 -0.07", "C -4.68 -3.99 -0.01", "C -5.17 -4.24 1.30", "C -4.14 -4.88 2.05", "C -3.00 -5.03 1.19", "H -2.68 -4.41 -0.92", "H -5.23 -3.51 -0.80", "H -6.15 -3.98 1.66", "H -4.21 -5.22 3.07", "H -2.06 -5.47 1.46", "C -0.41 -2.99 2.40", "C -1.80 -2.79 2.97", "H 0.33 -3.09 3.20", "H -0.09 -2.15 1.78", "H -0.35 -3.90 1.79", "H -1.82 -1.86 3.55", "H -2.07 -3.60 3.65", "C -2.50 -1.47 0.59", "O -1.92 -0.66 0.01", "C -4.19 -1.55 2.63", "O -4.67 -0.78 3.34"], "nearest_atoms_of_the_slab": ["H 0.00 0.00 0.00", "H -5.52 -1.45 0.56", "O -0.10 -5.01 -0.58", "O 1.49 -2.40 -0.31", "O -6.46 -1.41 0.32", "O -4.58 -1.95 -2.88", "O -4.27 -4.64 -3.34", "O 0.95 0.16 0.00", "O -3.35 -6.97 -2.31", "O -1.32 -7.44 -0.70", "Si 1.18 -3.93 -0.81", "Si -5.00 -3.25 -3.81", "O -6.60 -3.42 -3.68", "Si -0.09 -6.50 -1.29", "O -4.41 0.73 -1.87", "Si 1.89 -0.86 -0.81", "Si -4.34 -6.28 -3.41", "O -8.20 -4.98 -2.23", "O 2.46 -4.83 -0.32", "O -6.66 -0.46 -2.20", "Si -5.16 -0.40 -2.80", "Si -7.03 -0.22 -0.61", "O -0.38 -6.69 -2.92", "Si -2.57 -8.18 -1.54", "O 0.84 -3.62 -2.38"]}}, "orbital_levels_from_the_vacuum_eV": {"about": "A thin slab's edges differ from a thick crystal's, and may be those of either face. An empty level within 1.2 eV of the vacuum is left out.", "r²SCAN+rVV10": {"clean_slab_over_the_whole_zone": {"highest_filled": -8.0, "lowest_empty": -2.19}, "free_adsorbate": {"highest_filled": -5.7, "lowest_empty": -1.58}, "with_the_adsorbate_on_the_mesh": {"highest_filled": -6.05, "lowest_empty": -2.09, "shares_of_those_on_the_adsorbate": [0.94, 0.45]}}, "HSE06": {"clean_slab_over_the_whole_zone": {"highest_filled": -8.93, "lowest_empty": -2.01}, "free_adsorbate": {"highest_filled": -6.2}, "with_the_adsorbate_on_the_mesh": {"highest_filled": -6.49, "lowest_empty": -1.82, "shares_of_those_on_the_adsorbate": [0.95, 0.14]}}}, "runs_below": "They are those on the slab with its adsorbate, and any that ran out of memory. The references' had like inputs, and are left out with their warnings. The first steps were stopped after six on purpose, which the DFT code can call a failure.", "run_times": ["relaxations with a learned potential, and not DFT (117 atoms): 66 s on one shared H100.", "search for poses with the learned potential PET-MAD-S 1.6.0 and D3, 2 runs (117 atoms): 1,512 to 2,312 s each on 16 vCPUs (AMD EPYC).", "r²SCAN+rVV10 first steps from several poses in the DFT code, 4 runs (117 atoms): 203 to 696 s each on 8 vCPUs (AMD EPYC, Intel Xeon).", "r²SCAN+rVV10 relaxation, 6 runs (117 atoms): 110 to 666 s each on 8 vCPUs (AMD EPYC).", "r²SCAN+rVV10 single point, 3 runs (117 atoms): 152 to 426 s each on 8 vCPUs (AMD EPYC, Intel Xeon).", "rev-vdW-DF2 and RPBE single points (117 atoms): 76 s on 8 vCPUs (AMD EPYC).", "HSE06 single point (117 atoms): 471 s on 8 vCPUs (AMD EPYC).", "run in the DFT code that needed more memory: 593 s on 8 vCPUs (AMD EPYC).", "ωB97M-V single point (117 atoms): 578 s on 16 vCPUs (Intel Xeon)."]}